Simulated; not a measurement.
{"formula": "Ce2NpN4", "space_group": "Pbam", "property": "plasma frequency and Fermi velocity", "method": {"name": "r²SCAN", "program": "The DFT code and BoltzTraP2 26.3.1", "known_error": "In our tests on 28 metals, its plasma frequencies missed the measured ones by 13% in the median and were mostly too high, most of all in the magnets Fe and FeSn, at 1.7 and 2.6 times the measured."}, "notes": ["BoltzTraP2 interpolated the bands from 440 irreducible k-points. The sums over the Fermi surface are at 300 K, without spin–orbit coupling. The plasma frequency is Drude's, unscreened. All electrons are taken to have one mean free path λ, which isn't calculated. Correlations that make electrons heavier are left out.", "In reality an actinide's 5f bands are much changed by spin–orbit coupling and by correlation, which are left out, so these figures are only a rough guide wherever those bands reach the Fermi level.", "These are the figures of the magnetic order that is given, and can change much with that order.", "Where Ce's 4f states lie at the Fermi level, their correlation can make the real velocity and plasma frequency far lower.", "The remaining notes are on the crystal's structure and ground state.", "r²SCAN leaves the 4f electron of trivalent Ce at the Fermi level, which can make an insulator a metal. A partly filled 4f shell has several states in r²SCAN, and a calculation can end in one that is up to 0.1 eV per atom above the lowest.", "A partly filled 5f shell has several states in r²SCAN, and a calculation can end in one that is up to 0.1 eV per atom above the lowest, with another gap and another ranking of the magnetic orders. In our tests, r²SCAN's volumes for metals with moments on uranium, plutonium or americium ran from 6% too small to 15% too large.", "The ground state's moments on neptunium are the spins alone, without the orbital moments that spin–orbit coupling brings. The real moments on neptunium, and their order, may be quite different, and in many such metals they vanish.", "DFT can miss strong correlation in the 5f bands of neptunium, so the real states at the Fermi level may be quite different.", "r²SCAN can give a metal moments that are too large, or that the real one lacks, and can choose the wrong order."], "structure": {"cell": {"a": 5.93, "b": 10.122, "c": 3.569}, "sites": [["Ce", "4g", 0.0595, 0.3258, 0], ["Np", "2b", 0, 0, 0.5], ["N", "4g", 0.2386, 0.0408, 0], ["N", "4h", 0.1445, 0.8128, 0.5]], "relaxed_in": "r²SCAN", "starting_structure": "a calculated one from the Alexandria database"}, "values": {"plasma_frequency_eV": 0.65, "rms_fermi_velocity_1e5_m_per_s": 0.78, "resistivity_times_mean_free_path_1e-16_ohm_m2": 108, "lowest_plasma_frequency_eV": 0.6, "highest_plasma_frequency_eV": 0.7, "resistivity_times_mean_free_path_along_best_axis_1e-16_ohm_m2": 77.5, "resistivity_times_mean_free_path_along_worst_axis_1e-16_ohm_m2": 142, "spin_polarisation_of_current_percent": 100}, "ground_state": {"method": "r²SCAN", "program": "dft", "energy_above_hull_meV_per_atom": 0, "magnetic_order": "ferromagnetic"}, "notes_on_the_results": {"notes": ["The plasma frequency is 0.70 eV along a, 0.63 along b and 0.60 along c, with a root mean square of 0.65.", "The resistivity times λ is 77.5 × 10⁻¹⁶ Ω m² along a, 127 along c and 142 along b, with a harmonic mean of 108.", "The mean plasma frequency is 0.65 eV for the majority spin and 0.00 eV for the minority spin, which add in squares. In these sums the two spins have 0.40 and 0.00 states per eV and atom. With one relaxation time, the current's spin polarisation is 100%, in favour of the majority spin."]}, "run_times": {"this_property": ["r²SCAN single point with band energies, 5 runs (14 atoms, 420 k-points, spin-polarised): from 53 s (bands at 78 k-points) to 2.1 min (bands at 320 k-points) on 16 vCPUs, summing to 7.2 min.", "BoltzTraP2, band interpolation and Boltzmann transport, 3 runs (14 atoms, 11 bands): from 4 s (78 irreducible k-points) to 5 s (440 irreducible k-points) on 4 vCPUs, summing to 13 s.", "Together these used 1.9 vCPU-hours."]}}